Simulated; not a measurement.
{"film": "Ni", "face": "Ni(111)", "precursor": "NiCp2", "co_reactants": ["HCHO"], "abbreviations": {"CpH": "cyclopentadiene, C5H6", "Cp": "cyclopentadienyl, C5H5"}, "about": "A calculated cycle of thermal atomic layer deposition (ALD), in growth on one face of the film itself, so it says nothing of nucleation on another material. Its values are calculated, and use a measurement only where they say so. The precursor and the process may never have been tried, and volatility wasn't calculated. * marks an adsorbed species, (g) a gas and (s) a solid. Formulas show which atoms are joined, and no multiple bonds.", "caveat": "In rev-vdW-DF2's tests of this slab with Cl, CO and an adatom, a finer k-mesh than the energies' moved an energy of adsorption by up to 0.01 eV (0.8%), a wider cell (where the site was the same) by 0.007 eV (0.4%), and more held layers by 0.01 eV (0.6%), where the percentages are of those energies' mean size. r²SCAN+rVV10 makes the clean slab a stronger magnet than rev-vdW-DF2 does (0.81 μB an atom against 0.65), and can stand apart on it: counted from CH₄ and H₂, it puts a C atom 0.48 eV higher, against at most 0.13 on the pure metals without spin.", "series": ["Thermal ALD on Ni(111) with HCHO, in which the metal's precursor changes", "Thermal ALD on Ni(111) from NiCp2, in which the co-reactant changes", "Thermal ALD from NiCp2 and HCHO, in which the film or its face changes"], "conditions": "NiCp2 at 10 Pa for 2 s, then HCHO at 100 Pa for 10 s, each followed by 5 s in vacuum.", "method": {"slab": "The slab was cut from the crystal at rev-vdW-DF2's lattice (a = 3.497 Å), and is 6.1 Å thick, with its lowest 50% of atoms held. It's a magnet in rev-vdW-DF2, with up to 0.7 μB on an atom, and the learned potentials that proposed its structures take no spin.", "dft": "Plane-wave PAW DFT in our DFT code. Each adsorbed fragment and each step was calculated alone on a slab about 11 to 14 Å wide. Learned potentials proposed poses and paths, and rev-vdW-DF2 gave the structures and the adsorbates' harmonic vibrations. r²SCAN+rVV10, optB88-vdW and RPBE are single points on those. optB88-vdW is close kin to rev-vdW-DF2, so their agreement shows little. RPBE has no dispersion, and can leave a molecule unbound on those structures, which acts as a false barrier to its landing, so its kinetics means little for bulky precursors.", "network": "The steps were listed by rule: the loss of each ligand, the scissions of small fragments, chosen transfers of H and of ligands, and the ways to volatile products. A step outside that list may be faster. A metal complex or silane that any of our cycles doses is taken only in the pose in which it lands, even where a step makes it on the face. Some have a form that is lower by 0.2 to about 2 eV, so such a step can be far too slow. A larger ligand breaks down only by the one or two routes that a rough search with the learned potential PET-MAD found easiest, and takes H in one order. That choice matters: for one Ru precursor, adding other cycles' carbon fragments cut the growth 7 to 600 times, and the precursor's own deposition thousands of times.", "rates": "Harmonic transition-state theory, on the adsorbates' own modes less a saddle's lowest, with those under 50 cm⁻¹ raised to that, and ideal gases with their full entropy. There's no tunnelling, and equivalent paths count once. Diffusion and a molecule's landing in its adsorbed state are assumed to have no barrier. An atom joins or leaves a solid, with no barrier, as a bare adatom. On a flat face a lone one usually lies well above the solid, so the last ligand may leave more easily at a real step or island. A metal atom can also do so with one of the face's O, as at a kink, and in a further run with one halogen. Either can give etching, which may or may not be real. Where DFT's layers of a compound film's own elements, or of Al or Zn, gather into islands, atoms also pass straight between those and the solids, which can speed etching as well as growth, though a step's values are a lone adatom's. Other atoms first have to leave theirs.", "simulation": "Our own mean-field rate equations, with 15 sites a nm² and nothing fitted to measurements, ran from the clean face for up to 100 cycles. Residues can go on building up for thousands, so even a growth that isn't marked as still changing may later fall, or stop. By-products never return, one with a metal, Si or B but no C or H leaves no faster than its vapour pressure in that functional allows (where it isn't also a reactant, and the calculated solids and 100 Pa of O2 can make it up; RPBE's is often many powers of ten above the others', and can give false etching), and the face keeps its structure. In a cycle, residues stay on top and block the face, and a solid that their chemical potentials favour is only noted. The precursor was also run by itself, on the steps that all its cycles on this face share, and once more with its metal's carbides, nitrides, oxides and phosphides free to grow and one atomic layer of the film within reach. Any carbon of its own can also become graphite, with no barrier, in a third such run, and in no other. In those three its own O, and its N except on a nitride, are crowded as its other fragments are. No other solid has a surface of its own, so the model can miss the growth of an oxide that ends a real window. The cycles ended sooner only where they repeated exactly, or were very slow to integrate. Any others are marked as still changing if their deposit varied by over 5% plus 0.005 atoms a nm² in the last 30, unless they swing. A swing's mean can depend on the time steps. Bare foreign adatoms that are under 1e-20 a site name no solid, unless the face also holds islands of them, or bare carbon chains.", "crowding": "A fragment's binding weakens as in DFT's layers of it, or of one with the same two or more atoms other than H, and steeply beyond the densest, which a small cell can make too sharp for a large ligand. Any other, and NH3, is raised by the layer's spreading pressure times its van der Waals footprint, and if it's volatile by at most its binding. Any attraction in DFT's layers is left out, unless single atoms gather into islands. A gas with a calculated vapour pressure counts as volatile above 1e-4 Pa, a sharp switch that can itself start or stop the growth. Only this cycle's own layers lend their curves, so another cycle on this face may crowd the same fragment differently. A molecule that may lie on top of the layer takes almost no room, so one that evaporates slowly can pile up past a layer. A metal complex's saddle is raised as its reactants are, and any other by the mean of its two sides. There are no hydrogen bonds between unlike species, so NH3 and H2O are hindered too much. In 5678 of our rev-vdW-DF2 calculations of a fragment or a saddle in a layer of another, made after this rule was chosen, the mean rise was 0.52 eV, and 0.80 eV by this rule, whose mean error was 0.50 eV (77% of the rises' mean size). 40% of those layers were of O, CO, Cl or F, and 75% on pure metals. A full layer can jam, since a step's products need their whole size in it, which can give a false lack of growth. Growth can be very sensitive to those sizes: making one residue 7% smaller cut one cycle's a hundredfold, and giving fragments that differ only in H their own sizes, in place of one, moved some onsets by over 200 K, in several functionals alike. The model also assumes that H crowds only H, that bare metal atoms crowd only each other, that a co-reactant's own O, N, halogen, Si, B, Al or Zn species crowd only each other (but for O beside a halide or oxide precursor), and that all the rest crowd each other. In DFT's layers those groups do crowd each other. The assumption stands in for a real layer's defects and for reactions on top of it, so the groups' amounts can add up to more than a real face holds. One further run has a single group. Where a layer was calculated in two cells, and its lone fragment binds more strongly in the wider one than in the narrower, that gain is left out, as is any smaller repulsion."}, "checks_against_measurements": ["This model missed our pass mark against published processes (70% of each outcome right, and temperatures within 50 K, better than guessing their median and 75% in order). So did an earlier version, whose cases guided its changes. It ran at its own doses, on flat faces, and is fitted to no case, but wasn't built blind to any. Growth counted, self-limited or not, at any temperature that the paper tried, unless one foreign solid stayed favoured. The figures are rev-vdW-DF2's. Its new cases are too few for a pass. Of 6 processes that grew the metal, it grew it in 3, but all of those are just old cases with one more dose. In 6 that grew an oxide or a nitride, it grew no metal, but nothing else either. For 7 precursors, its temperatures of decomposition were a mean 219 K from the published ones (42% of the absolute temperature; +162 K with its sign), or 120 K (23%; +40 K) if their carbon can become graphite, against 85 K for guessing their median. Many of the published ones are only upper bounds, and one is disputed. On the old cases, which are no test of the changes, it grew the metal in 19 of the 24 that did (RPBE in 4, and rev-vdW-DF2 in 2 if every adsorbate crowds every other), and wrongly in 3 of the 11 that didn't. It was off by 78 K (16%; +58 K) in 18 lowest reported temperatures of growth, against 47 K for guessing, and by 267 K (50%; +255 K) in 8 of decomposition, or 126 K (24%; +37 K) with graphite, against 86 K. Temperatures outside 50 to 650 °C count as those ends, and without graphite 9 of the 15 precursors didn't decompose below 650 °C. Most of the processes that grew the metal burn the ligands of Ru, Rh or Ir, and none confirms the model's growth from a chloride, or of a silicide or an aluminide.", "The model also missed our pass mark on published processes for Co, Cu, Ni, Pt, W and four nitrides, with no silicide or aluminide among them. They were listed beforehand, but the model was then changed after runs on closely related cycles, and a few weren't calculated. In rev-vdW-DF2 it grew the metal in 13 of 15 that did (7 if every adsorbate crowds every other, and 4 in RPBE), though two of those were only a Cu precursor's own decomposition. The count stayed at 13 until more of nitrogen's steps were added, which made it 14, but that came after these results had been seen, so the gain is no test. It grew the metal in just 2 of 12 more that had been set aside as poorer tests. It grew a conducting nitride in 2 of 10 that did, and only from 450 °C. Of 28 that gave an oxide, another nitride or nothing, it wrongly grew the conductor in 11 (4 with that crowding), and nothing in 14. With O₂ or O₃ as the only co-reactant, all 12 processes of Co, Cu, Ni and W really gave oxides, but it gave the metal in 7. It was off by a mean 122 K (23% of the absolute temperature; +89 K with its sign) in 11 lowest reported temperatures of growth, most of all on the nitrides, against 79 K for guessing their median. In 11 temperatures of decomposition, many only bounds and none on Cu or Ni, it was off by 264 K (51%; +264 K), or 135 K (26%; +84 K) with graphite, against 66 K. Those figures count as 650 °C the 2 that didn't grow below that, and the 7 that didn't decompose (1 with graphite).", "Against the tabulated enthalpies of 26 whole reactions of 12 precursors (halides, carbonyls and RuO₄), for each molecule of precursor, the mean absolute error was 1.57 eV (47% of the mean size) in rev-vdW-DF2, 1.59 (47%) in r²SCAN+rVV10, 1.94 (57%) in optB88-vdW and 1.76 (52%) in RPBE. Every one was too far uphill in every method, so the methods' spread doesn't show this error. VASP repeated three of them in all but RPBE, and was a further 0.05 to 0.36 eV uphill (2% to 13% of the error). In rev-vdW-DF2, 93 differences between them of over 0.3 eV (5.1 on average) were 15% off, and 95% had the right sign. So rev-vdW-DF2 missed our pass mark (0.5 eV and 15%). For 3 that burn two precursors' ligands, the mean absolute error was 5.53 eV (8.9% of the mean size) in rev-vdW-DF2, 4.46 (7.1%) in r²SCAN+rVV10, 5.67 (9.1%) in optB88-vdW and 4.88 (7.8%) in RPBE. So rev-vdW-DF2 missed our pass mark (the same).", "Against 15 barriers of small molecules on Ru, Rh, Ir and NiAl, derived from measurements (three are those of functionals that match molecular beams, one of them RPBE), the mean absolute error was 0.41 eV (46% of the mean size) in rev-vdW-DF2, 0.50 (55%) in r²SCAN+rVV10, 0.35 (39%) in optB88-vdW and 0.16 (18%) in RPBE. On average rev-vdW-DF2 put the 7 from the gas 0.56 eV (77%) too low, the 5 splittings on the surface 0.29 eV (31%) too low and the 3 recombinations 0.28 eV (22%) too high. In rev-vdW-DF2, 29 differences between them of over 0.2 eV (0.87 on average) were 58% off, and 86% had the right sign. So rev-vdW-DF2 missed our pass mark (0.2 eV and 25%, with differences under 50% off and 85% right in sign). RPBE met it. Trends between faces are barely tested. No measured case had a halogen, a precursor or a large ligand, or was on Mo or a silicide.", "Against 9 binding energies of H, O and small molecules on Ru, Rh and Ir, derived from measurements, the mean absolute error was 0.33 eV (29% of the mean size) in rev-vdW-DF2, 0.49 (43%) in r²SCAN+rVV10, 0.33 (29%) in optB88-vdW and 0.29 (25%) in RPBE. In rev-vdW-DF2, all of them were too strong. RPBE's error is mostly that of NH₃ and two alkanes, which it binds too weakly or not at all. In rev-vdW-DF2, 7 differences between them of over 0.2 eV (0.61 on average) were 25% off, and 100% had the right sign. So rev-vdW-DF2 missed our pass mark (0.2 eV and 25%, with differences under 50% off and 85% right in sign). Trends between faces are barely tested. No measured case had a halogen, a precursor or a large ligand, or was on Mo or a compound."], "this_network": {"fragments": 70, "steps": {"with a saddle": 95, "with no saddle on their lowest proposed path": 1, "with an estimated top": 2}, "layers": 12}, "how_steps_are_given": "Each functional's list is the reaction energy and the barrier (electronic, in eV), and log10 of the rate constant per second at 200, 300 and 400 °C. All are for the bare face, and count from reactants that lie apart, so crowding changes them. A rate is the constant times each reactant's coverage, and a landing's is for one site at its dose's pressure. The bonds and the prefactor are rev-vdW-DF2's, and the prefactor goes with the electronic barrier at 300 °C. The lists of fastest steps rank only scissions, chosen transfers and desorption, and not additions or most other reverse steps, which may be faster.", "cycle": {"simulation": "rev-vdW-DF2's at 400 °C", "outcome": "no growth of Ni, with solid C favoured", "route": "A closed route for one unit of film, which doesn't run at any useful rate. It's pieced together from the commonest steps in any of that simulation's cycles, with a preference for taking up a co-reactant and for ordinary by-products.", "net": {"reaction": "NiCp2(g) + HCHO(g) → Ni(s) + 2 CpH(g) + CO(g)", "electronic energy, and free energy at 200, 300 and 400 °C with each gas at 1 bar, in eV": {"rev-vdW-DF2": [-0.5, -1.25, -1.39, -1.54], "r²SCAN+rVV10": [-0.08, -0.83, -0.97, -1.12], "optB88-vdW": [-0.55, -1.3, -1.45, -1.59], "RPBE": [-0.6, -1.35, -1.5, -1.64]}, "agreement": "The functionals agree on the sign at 300 °C, where they differ by up to 0.53 eV, or 40% of its mean size.", "by_other_methods": {"about": "Enthalpy at 298 K, partly from measurement. The gases and the solid's free atoms are in each method, in Gaussians, with rev-vdW-DF2's vibrations. The atoms condense by their elements' measured enthalpies of sublimation (CRC Handbook, 2000), and a compound forms from its elements in rev-vdW-DF2. It has no spin–orbit coupling, whose lowering of a heavy atom would put deposition further downhill. No rate or simulation uses it. Against the tabulated enthalpies of 12 reductions of gaseous halides and oxides by H₂, the mean absolute error was 0.46 eV (20% of the mean size) in ωB97M-V, 0.55 (23%) in ωB97M(2) and 0.35 (15%) in CCSD(T). So ωB97M-V missed our pass mark (0.5 eV and 15%). On the 26 reactions by which the slabs' methods were checked, the mean absolute error was 0.72 eV (21% of the mean size) in ωB97M-V, 0.85 (25%) in ωB97M(2) and 0.32 (9.4%) in CCSD(T). On the 3 that burn ligands, the mean absolute error was 1.68 eV (2.7% of the mean size) in ωB97M-V, 1.68 (2.7%) in ωB97M(2) and 0.32 (2.1%) in CCSD(T) (on the 1 that gave a value). No scored case had Rh or Ir. The double hybrid ωB97M(2) can break down on Ni and Co complexes: it gives 4.0 eV for Ni(CO)4 → Ni + 4 CO, over twice CCSD(T)'s 1.9. No scored case had Co.", "enthalpy_at_25_°C_eV": {"CCSD(T)": -0.14, "ωB97M-V": -0.75, "ωB97M(2)": 0.18}}}, "doses": [{"dose": "NiCp2", "sum": "NiCp2(g) + 5 C2* → Ni(s) + 3 CCHCHC* + 2 CHCCHC*", "steps": [{"step": "NiCp2(g) → NiCp2*", "rev-vdW-DF2": [-1.74, 0.0, 3.8, 3.7, 3.7], "r²SCAN+rVV10": [-1.64, 0.0, 3.8, 3.7, 3.7], "optB88-vdW": [-1.64, 0.0, 3.8, 3.7, 3.7], "RPBE": [0.05, 0.05, -1.2, -1.0, -0.8]}, {"step": "NiCp2* → Ni(Cp)* + (Cp)*", "note": "Its top isn't a converged saddle, but is held where a learned potential's was.", "rev-vdW-DF2": [-1.81, 0.5, 7.1, 7.9, 8.4], "r²SCAN+rVV10": [-1.78, 0.47, 7.4, 8.1, 8.7], "optB88-vdW": [-1.85, 0.55, 6.5, 7.4, 8.0], "RPBE": [-1.52, 0.67, 5.3, 6.4, 7.2], "log10_prefactor": 12.2}, {"step": "Ni(Cp)* → Ni* + (Cp)*", "rev-vdW-DF2": [0.13, 0.41, 8.2, 8.8, 9.2], "r²SCAN+rVV10": [0.18, 0.49, 7.2, 8.0, 8.6], "optB88-vdW": [0.22, 0.5, 7.1, 7.9, 8.5], "RPBE": [0.79, 1.14, 0.3, 2.3, 3.7], "bonds_at_the_saddle": "Ni–C 2.63 Å", "log10_prefactor": 12.3}, {"step": "(Cp)* → CHCHCHCHCH*", "times": "2", "rev-vdW-DF2": [0.52, 0.9, 3.6, 5.2, 6.3], "r²SCAN+rVV10": [0.49, 0.91, 3.6, 5.1, 6.3], "optB88-vdW": [0.61, 0.97, 2.9, 4.6, 5.8], "RPBE": [0.7, 1.02, 2.4, 4.2, 5.4], "bonds_at_the_saddle": "C–C 2.04 Å", "log10_prefactor": 13.2}, {"step": "CHCHCHCHCH* → CHCHCCHCH* + H*", "times": "2", "rev-vdW-DF2": [-0.2, 0.35, 10.6, 11.0, 11.4], "r²SCAN+rVV10": [-0.29, 0.24, 11.8, 12.1, 12.2], "optB88-vdW": [-0.19, 0.39, 10.2, 10.7, 11.1], "RPBE": [-0.16, 0.39, 10.1, 10.7, 11.1], "bonds_at_the_saddle": "C–H 1.65 Å", "log10_prefactor": 14.1}, {"step": "CHCHCCHCH* → CHCHCCHC* + H*", "times": "2", "rev-vdW-DF2": [0.1, 0.72, 6.6, 7.8, 8.6], "r²SCAN+rVV10": [0.14, 0.75, 6.3, 7.5, 8.4], "optB88-vdW": [0.15, 0.77, 6.0, 7.3, 8.2], "RPBE": [0.17, 0.8, 5.7, 7.0, 7.9], "bonds_at_the_saddle": "C–H 1.79 Å", "log10_prefactor": 14.1}, {"step": "CHCHCCHC* → CHCCHC* + CH*", "rev-vdW-DF2": [0.18, 1.2, 0.9, 3.0, 4.6], "r²SCAN+rVV10": [0.37, 1.35, -0.7, 1.7, 3.4], "optB88-vdW": [0.24, 1.27, 0.1, 2.4, 4.0], "RPBE": [0.21, 1.26, 0.2, 2.5, 4.1], "bonds_at_the_saddle": "C–C 2.02 Å", "log10_prefactor": 13.6}, {"step": "CHCHCCHC* → CCHCCHC* + H*", "rev-vdW-DF2": [0.12, 0.75, 6.4, 7.6, 8.4], "r²SCAN+rVV10": [0.19, 0.8, 5.8, 7.1, 8.0], "optB88-vdW": [0.17, 0.81, 5.8, 7.1, 8.0], "RPBE": [0.2, 0.84, 5.4, 6.8, 7.8], "bonds_at_the_saddle": "C–H 1.80 Å", "log10_prefactor": 14.2}, {"step": "CCHCCHC* → CCHC* + CHC*", "rev-vdW-DF2": [0.48, 1.47, -1.6, 1.1, 3.0], "r²SCAN+rVV10": [0.52, 1.54, -2.3, 0.5, 2.5], "optB88-vdW": [0.52, 1.48, -1.6, 1.1, 2.9], "RPBE": [0.51, 1.53, -2.2, 0.6, 2.6], "bonds_at_the_saddle": "C–C 2.15 Å", "log10_prefactor": 14.0}, {"step": "CCHC* + CH* → CHCCHC*", "rev-vdW-DF2": [-0.42, 0.84, 4.1, 5.7, 6.8], "r²SCAN+rVV10": [-0.58, 0.83, 4.2, 5.8, 6.9], "optB88-vdW": [-0.39, 0.88, 3.7, 5.4, 6.5], "RPBE": [-0.42, 0.87, 3.8, 5.5, 6.6], "bonds_at_the_saddle": "C–C 1.93 Å", "log10_prefactor": 13.1}, {"step": "C2* + H* → CHC*", "times": "5", "rev-vdW-DF2": [-0.51, 0.79, 5.5, 6.9, 7.9], "r²SCAN+rVV10": [-0.42, 0.86, 4.7, 6.3, 7.4], "optB88-vdW": [-0.53, 0.82, 5.1, 6.6, 7.6], "RPBE": [-0.57, 0.78, 5.6, 7.0, 7.9], "bonds_at_the_saddle": "C–H 1.46 Å", "log10_prefactor": 13.8}, {"step": "2 CHC* → CCHCHC*", "times": "3", "rev-vdW-DF2": [-0.29, 1.1, 1.1, 3.2, 4.6], "r²SCAN+rVV10": [-0.21, 1.11, 1.0, 3.1, 4.5], "optB88-vdW": [-0.34, 1.11, 1.0, 3.1, 4.6], "RPBE": [-0.37, 1.12, 0.9, 3.0, 4.5], "bonds_at_the_saddle": "C–C 1.98 Å", "log10_prefactor": 12.8}, {"step": "Ni* → Ni(s)", "reaction_energy_eV": {"rev-vdW-DF2": -1.17, "r²SCAN+rVV10": -1.26, "optB88-vdW": -1.11, "RPBE": -1.05}}]}, {"dose": "HCHO", "sum": "3 CCHCHC* + 2 CHCCHC* + HCHO(g) → 2 CpH(g) + CO(g) + 5 C2*", "steps": [{"step": "CCHCHC* → 2 CHC*", "times": "3", "rev-vdW-DF2": [0.29, 1.38, -0.5, 2.0, 3.8], "r²SCAN+rVV10": [0.21, 1.32, 0.2, 2.5, 4.2], "optB88-vdW": [0.34, 1.45, -1.2, 1.4, 3.3], "RPBE": [0.37, 1.49, -1.6, 1.1, 3.0], "bonds_at_the_saddle": "C–C 1.98 Å", "log10_prefactor": 14.2}, {"step": "CHCCHC* → CCHC* + CH*", "rev-vdW-DF2": [0.42, 1.27, -0.2, 2.1, 3.7], "r²SCAN+rVV10": [0.58, 1.41, -1.7, 0.9, 2.7], "optB88-vdW": [0.39, 1.27, -0.1, 2.1, 3.7], "RPBE": [0.42, 1.29, -0.4, 1.9, 3.6], "bonds_at_the_saddle": "C–C 1.93 Å", "log10_prefactor": 13.3}, {"step": "CHCCHC* + CH* → CHCHCCHC*", "rev-vdW-DF2": [-0.18, 1.02, 1.9, 3.8, 5.2], "r²SCAN+rVV10": [-0.37, 0.98, 2.3, 4.2, 5.5], "optB88-vdW": [-0.24, 1.03, 1.8, 3.7, 5.1], "RPBE": [-0.21, 1.05, 1.5, 3.5, 4.9], "bonds_at_the_saddle": "C–C 2.02 Å", "log10_prefactor": 12.8}, {"step": "HCHO(g) → HCHO*", "rev-vdW-DF2": [-1.02, 0.0, 5.2, 5.1, 5.1], "r²SCAN+rVV10": [-1.3, 0.0, 5.2, 5.1, 5.1], "optB88-vdW": [-1.02, 0.0, 5.2, 5.1, 5.1], "RPBE": [-0.23, 0.0, 2.8, 2.6, 2.5]}, {"step": "CCHC* + CHC* → CCHCCHC*", "rev-vdW-DF2": [-0.48, 0.99, 2.5, 4.4, 5.7], "r²SCAN+rVV10": [-0.52, 1.02, 2.3, 4.2, 5.5], "optB88-vdW": [-0.52, 0.96, 2.9, 4.7, 6.0], "RPBE": [-0.51, 1.02, 2.2, 4.1, 5.5], "bonds_at_the_saddle": "C–C 2.15 Å", "log10_prefactor": 13.1}, {"step": "HCHO* → HCO* + H*", "rev-vdW-DF2": [-0.39, 0.33, 11.1, 11.5, 11.8], "r²SCAN+rVV10": [-0.24, 0.41, 10.2, 10.8, 11.2], "optB88-vdW": [-0.32, 0.41, 10.2, 10.8, 11.2], "RPBE": [-0.35, 0.35, 10.9, 11.3, 11.6], "bonds_at_the_saddle": "C–H 1.55 Å", "log10_prefactor": 14.4}, {"step": "HCO* → CO* + H*", "rev-vdW-DF2": [-1.26, 0.21, 11.3, 11.7, 11.9], "r²SCAN+rVV10": [-1.22, 0.16, 11.8, 12.1, 12.2], "optB88-vdW": [-1.21, 0.25, 10.9, 11.3, 11.6], "RPBE": [-1.31, 0.22, 11.2, 11.6, 11.8], "bonds_at_the_saddle": "C–H 1.17 Å", "log10_prefactor": 13.5}, {"step": "CHC* → C2* + H*", "times": "5", "rev-vdW-DF2": [0.51, 1.3, 1.0, 3.1, 4.7], "r²SCAN+rVV10": [0.42, 1.28, 1.2, 3.3, 4.8], "optB88-vdW": [0.53, 1.35, 0.4, 2.6, 4.2], "RPBE": [0.57, 1.35, 0.4, 2.7, 4.3], "bonds_at_the_saddle": "C–H 1.46 Å", "log10_prefactor": 14.5}, {"step": "CCHCCHC* + H* → CHCHCCHC*", "rev-vdW-DF2": [-0.12, 0.63, 6.8, 8.0, 8.8], "r²SCAN+rVV10": [-0.19, 0.61, 7.0, 8.2, 9.0], "optB88-vdW": [-0.17, 0.64, 6.7, 7.9, 8.7], "RPBE": [-0.2, 0.64, 6.7, 7.9, 8.7], "bonds_at_the_saddle": "C–H 1.80 Å", "log10_prefactor": 13.5}, {"step": "CHCHCCHC* + H* → CHCHCCHCH*", "times": "2", "rev-vdW-DF2": [-0.1, 0.62, 6.9, 8.0, 8.9], "r²SCAN+rVV10": [-0.14, 0.61, 7.0, 8.1, 8.9], "optB88-vdW": [-0.15, 0.63, 6.8, 8.0, 8.8], "RPBE": [-0.17, 0.63, 6.7, 7.9, 8.8], "bonds_at_the_saddle": "C–H 1.79 Å", "log10_prefactor": 13.5}, {"step": "CHCHCCHCH* + H* → CHCHCHCHCH*", "times": "2", "rev-vdW-DF2": [0.2, 0.55, 7.3, 8.4, 9.1], "r²SCAN+rVV10": [0.29, 0.52, 7.7, 8.6, 9.3], "optB88-vdW": [0.19, 0.58, 7.0, 8.1, 8.9], "RPBE": [0.16, 0.55, 7.4, 8.4, 9.1], "bonds_at_the_saddle": "C–H 1.65 Å", "log10_prefactor": 13.3}, {"step": "CHCHCHCHCH* → (Cp)*", "times": "2", "rev-vdW-DF2": [-0.52, 0.38, 8.6, 9.3, 9.9], "r²SCAN+rVV10": [-0.49, 0.42, 8.2, 9.0, 9.6], "optB88-vdW": [-0.61, 0.36, 8.8, 9.5, 10.0], "RPBE": [-0.7, 0.32, 9.2, 9.9, 10.3], "bonds_at_the_saddle": "C–C 2.04 Å", "log10_prefactor": 12.7}, {"step": "(Cp)* + H* → CpH*", "times": "2", "rev-vdW-DF2": [0.65, 0.91, 3.4, 5.1, 6.3], "r²SCAN+rVV10": [0.73, 0.94, 3.2, 4.9, 6.1], "optB88-vdW": [0.58, 0.95, 3.0, 4.8, 6.0], "RPBE": [0.52, 0.9, 3.5, 5.2, 6.4], "bonds_at_the_saddle": "C–H 1.42 Å", "log10_prefactor": 13.1}, {"step": "CpH* → CpH(g)", "times": "2", "rev-vdW-DF2": [1.73, 1.73, -0.6, 2.6, 4.7], "r²SCAN+rVV10": [1.86, 1.86, -1.9, 1.4, 3.8], "optB88-vdW": [1.64, 1.64, 0.4, 3.3, 5.4], "RPBE": [0.25, 0.25, 13.0, 13.1, 13.1], "log10_prefactor": 17.7}, {"step": "CO* → CO(g)", "rev-vdW-DF2": [2.01, 2.01, -4.7, -1.1, 1.4], "r²SCAN+rVV10": [2.03, 2.03, -4.9, -1.3, 1.2], "optB88-vdW": [1.93, 1.93, -3.9, -0.4, 2.0], "RPBE": [1.48, 1.48, 1.0, 3.6, 5.4], "log10_prefactor": 16.5}]}]}, "competing_reactions": {"fastest_steps_of_each_reactant_and_ligand": {"NiCp2*": [{"step": "NiCp2* → Ni(Cp)* + (Cp)*", "values": "as above"}, {"step": "NiCp2* → Ni(cyclo[CCHCHCHCH])(Cp)* + H*", "rev-vdW-DF2": [-1.88, 0.82, 5.7, 7.0, 7.9], "r²SCAN+rVV10": [-1.97, 0.91, 4.8, 6.2, 7.3], "optB88-vdW": [-1.82, 0.93, 4.6, 6.1, 7.1], "RPBE": [-1.21, 1.05, 3.4, 5.0, 6.2], "bonds_at_the_saddle": "C–H 1.69 Å", "log10_prefactor": 14.2}, {"step": "NiCp2* + H* → Ni(Cp)* + CpH*", "note": "Its top isn't a converged saddle, but is held where a learned potential's was.", "rev-vdW-DF2": [-1.16, 5.4, 6.5, 7.3], "r²SCAN+rVV10": [-1.06, 0.61, 6.2, 7.2, 7.9], "optB88-vdW": [-1.27, 0.73, 4.9, 6.2, 7.0], "RPBE": [-1.0, 0.9, 3.1, 4.6, 5.7], "log10_prefactor": 12.5}, {"step": "NiCp2* → NiCp2(g)", "rev-vdW-DF2": [1.74, 1.74, -1.2, 2.0, 4.2], "r²SCAN+rVV10": [1.64, 1.64, 0.0, 2.9, 4.9], "optB88-vdW": [1.64, 1.64, -0.1, 2.9, 4.9], "RPBE": [-0.05, 0.0, 13.0, 13.1, 13.1], "log10_prefactor": 17.3}], "HCHO*": [{"step": "HCHO* → HCO* + H*", "values": "as above"}, {"step": "HCHO* → HCHO(g)", "rev-vdW-DF2": [1.02, 1.02, 7.0, 8.7, 9.9], "r²SCAN+rVV10": [1.3, 1.3, 4.0, 6.2, 7.8], "optB88-vdW": [1.02, 1.02, 7.0, 8.7, 9.9], "RPBE": [0.23, 0.23, 13.0, 13.1, 13.1], "log10_prefactor": 17.7}, {"step": "HCHO* → CH2* + O*", "rev-vdW-DF2": [-0.54, 0.82, 5.0, 6.4, 7.4], "r²SCAN+rVV10": [-0.55, 0.79, 5.3, 6.6, 7.6], "optB88-vdW": [-0.46, 0.89, 4.2, 5.7, 6.8], "RPBE": [-0.39, 0.95, 3.6, 5.2, 6.4], "bonds_at_the_saddle": "C–O 1.80 Å", "log10_prefactor": 13.6}], "(Cp)*": [{"step": "(Cp)* → CHCHCHCHCH*", "values": "as above"}, {"step": "(Cp)* → cyclo[CCHCHCHCH]* + H*", "rev-vdW-DF2": [0.67, 1.19, 2.2, 4.2, 5.6], "r²SCAN+rVV10": [1.25, 1.6, 3.7, 5.1], "optB88-vdW": [0.72, 1.24, 1.6, 3.7, 5.2], "RPBE": [0.74, 1.28, 1.2, 3.4, 4.9], "bonds_at_the_saddle": "C–H 1.89 Å", "log10_prefactor": 14.7}]}, "the_precursor_alone": {"about": "One dose and purge of the precursor on the clean face at 400 °C, in rev-vdW-DF2's simulation.", "gases_given_off_less_taken_up_per_nm2": {"H2(g)": 4.8, "NiCp2(g)": -1.7, "C2H2(g)": 0.012}, "left_on_each_nm2": {"CCHCHC*": 1.9, "CCHCCHC*": 0.88, "CCHC*": 0.85, "CHCCHC*": 0.72}, "one_of_its_routes": "NiCp2(g) → Ni(s) + 2 CCHCCHC* + 3 H2(g)", "steps": [{"step": "NiCp2(g) → NiCp2*", "values": "as above"}, {"step": "NiCp2* → Ni(Cp)* + (Cp)*", "values": "as above"}, {"step": "Ni(Cp)* → Ni* + (Cp)*", "values": "as above"}, {"step": "(Cp)* → CHCHCHCHCH*", "times": "2", "values": "as above"}, {"step": "CHCHCHCHCH* → CHCHCCHCH* + H*", "times": "2", "values": "as above"}, {"step": "CHCHCCHCH* → CHCHCCHC* + H*", "times": "2", "values": "as above"}, {"step": "CHCHCCHC* → CCHCCHC* + H*", "times": "2", "values": "as above"}, {"step": "2 H* → H2*, with no saddle by assumption", "times": "3", "note": "Many starts of H2* fell apart as they relaxed on the learned potential PET-MAD, so the simulation lets it split and rejoin with no saddle, beside any path that has one. DFT didn't test that.", "reaction_energy_eV": {"rev-vdW-DF2": 0.82, "r²SCAN+rVV10": 0.85, "optB88-vdW": 0.79, "RPBE": 0.76}}, {"step": "H2* → H2(g)", "times": "3", "rev-vdW-DF2": [0.26, 0.26, 11.8, 12.2, 12.4], "r²SCAN+rVV10": [0.35, 0.35, 10.9, 11.4, 11.7], "optB88-vdW": [0.2, 0.2, 12.5, 12.7, 12.9], "RPBE": [0.0, 0.0, 13.0, 13.1, 13.1], "log10_prefactor": 14.4}, {"step": "Ni* → Ni(s)", "values": "as above"}]}, "by_thermodynamics": {"about": "Each reactant's most favourable overall reaction by itself or with the film, whatever its rate, among the calculated solids and this network's gases, by rev-vdW-DF2's free energy at 300 °C.", "NiCp2": {"reaction": "NiCp2(g) → Ni(s) + 15/2 C(s) + 5/2 CH4(g)", "electronic energy, and free energy at 200, 300 and 400 °C with each gas at 1 bar, in eV": {"rev-vdW-DF2": [-5.53, -6.18, -6.31, -6.42], "r²SCAN+rVV10": [-5.37, -6.02, -6.15, -6.26], "optB88-vdW": [-5.64, -6.3, -6.43, -6.54], "RPBE": [-4.35, -5.0, -5.13, -5.24]}, "agreement": "The functionals agree on the sign at 300 °C, where they differ by up to 1.30 eV, or 22% of its mean size."}, "HCHO": {"reaction": "HCHO(g) → 1/2 CO2(g) + 1/2 CH4(g)", "electronic energy, and free energy at 200, 300 and 400 °C with each gas at 1 bar, in eV": {"rev-vdW-DF2": [-1.35, -1.21, -1.19, -1.17], "r²SCAN+rVV10": [-1.45, -1.31, -1.29, -1.28], "optB88-vdW": [-1.33, -1.19, -1.17, -1.15], "RPBE": [-1.36, -1.22, -1.21, -1.19]}, "agreement": "The functionals agree on the sign at 300 °C, where they differ by up to 0.12 eV, or 10% of its mean size."}}, "decomposition_in_the_gas": {"method": "Single points in Gaussian bases in our DFT code, on PBE0-D3(BJ) structures, for the single steps that a search with the learned potential OrbMol-v2 found likeliest. Saddles have transition-state theory's rates, and bonds that break without one a ceiling, from rejoining at every collision. The rates are for 10 Pa of the vapour in 100 Pa of N2, and are forward ones alone, so less is lost where the products rejoin. Surfaces, chains and routes of several steps aren't counted, and can be far faster. Against 5 measured rates of silanes' and aluminium alkyls' eliminations at high pressure, the rates were off by a mean factor of 18.1 in ωB97M-V, 19.8 in PBE0-D3(BJ) and 86.0 in r²SCAN-D4. As free-energy barriers, in ωB97M-V, 8 differences between them of over 0.2 eV (0.68 on average) were 29% off, and 100% had the right sign. So ωB97M-V missed our pass mark (tenfold, with differences under 50% off and 85% right in sign). No transition metal's rate was checked, nor the slowing at low pressure. These rates aren't in the simulation.", "NiCp2": {"fastest_at_400_°C": "NiCp2 → NiCp + Cp", "doubts": ["Some of these results are doubtful; see the notes after them."], "log10 of a ceiling on the calculated channels' forward rate per second at 200, 300 and 400 °C": {"ωB97M-V": [-16.3, -10.0, -5.5], "PBE0-D3(BJ)": [-17.3, -10.8, -6.2], "r²SCAN-D4": [-20.6, -13.5, -8.5], "ωB97M(2)": [-19.8, -12.8, -7.9], "CCSD(T)": [-20.6, -13.5, -8.5]}, "notes_on_the_results": {"doubts": ["ωB97M-V's energy of NiCp2 → NiCp + Cp is 38 kJ/mol below CCSD(T)'s 390 (both electronic), so the main value is unsure."]}}, "HCHO": {"fastest_at_400_°C": "HCHO → CO + H2", "log10 of the calculated channels' forward rate per second at 200, 300 and 400 °C": {"ωB97M-V": [-27.2, -20.6, -16.0], "PBE0-D3(BJ)": [-26.6, -20.1, -15.5], "r²SCAN-D4": [-25.1, -18.9, -14.5], "ωB97M(2)": [-28.1, -21.3, -16.5], "CCSD(T)": [-27.1, -20.5, -15.9]}}}}, "simulated_growth": {"about": "Simulated every 25 °C. Growth is the metal's atoms a nm² in the last cycle, and counts from 0.15. It's unlimited, as in chemical vapour deposition, if it's over 30 or if a dose of the precursor by itself still deposits over a quarter as much after 200 to 1,900 s of it, on the shared steps, which lack any traps or routes that this cycle's add. That deposit may then still be changing, by tenfold or more. What one reactant deposits otherwise is named at about that share, and etching is a net loss of the metal. Such rates assume an endless supply of gas. Self-limited growth needn't be saturated, since the cycle may clear the residues that stop a reactant by itself. A window is where growth is self-limited, the metal's share of the deposit is within 9 at.% of the film's, the precursor doesn't go on depositing with its residues, and no foreign solid is named. One is named only if it's favoured at the end of every dose (in unlimited growth, of the precursor's), among the elements and the incomplete set of compounds, nearly all binary, that were calculated. The face also has to hold over one atom a nm² of each of its foreign elements, even if only in whole ligands, so a solid may be favoured within a window too. Of several, the one that gains most for each of its atoms is named, though another may be more stable. All four functionals put every checked deposition from a halide, a carbonyl or RuO4 too far uphill, by about half of its enthalpy's mean size, so a lack of growth, or etching, may be false even where they agree.", "doubt": "With no Hubbard U, rev-vdW-DF2 forms NiO from its elements with a static energy of -1.50 eV, 40% less in size than r²SCAN+rVV10's -2.51, so it may miss an oxide. The precursor's carbon has no sink in the model's main runs, so any that stays shuts the face, and limits the growth by assumption. A lack of deposition by the precursor alone, or a window's upper end, is therefore no sign that it's stable. In the other limit, if its carbon can also become graphite with no barrier, which may be too easy, the precursor alone first goes on depositing at 275 °C in rev-vdW-DF2. Only bare C atoms and chains become graphite, so any other fragments can jam the face, and delay that by over 100 K.", "rev-vdW-DF2": {"outcomes": {"50 to 650 °C": "no growth of Ni, with solid C favoured"}, "°C": [100, 150, 200, 250, 300, 350, 400], "Ni in a cycle": [0, 0.071, 0, 0, 0, 0, 0.05], "Ni from the precursor alone, with no sink for its carbon": [0, 0, 0, 0, 0, 0, 0], "Ni from the precursor alone, if its residues can form solids, and its carbon graphite, with no barrier": [0, 0, 0, 0, 2.0, 6.4, 100], "still_changing_in_the_last_cycle": "175 °C", "earlier_cycles_that_did_grow_where_the_last_doesn't,_if_ten_or_more": {"175 °C": 29}, "C left in broken ligands by its first dose": [15, 16, 16, 17, 17, 17, 17], "at_400_°C_where_the_cycles_give_no_growth": {"left_on_each_nm2": {"CCHCHC*": 1.7, "CCHCCHC*": 0.86, "CHCCHC*": 0.84, "CCHC*": 0.71}, "most_limiting_step": "HCHO* → CH2* + O*, in the dose and purge of HCHO. Its barrier on the bare face is 0.82 eV. Made ten times faster both ways, it raises the growth a few cycles later from 0.05 to 0.17, the most of 27 tried that pile up no residue. Over the last 20 of 200 more cycles the mean growth is 0.17 with that haste, and 0.05 without."}}, "r²SCAN+rVV10": {"outcomes": {"50 to 175 °C": "no growth of Ni, with solid C favoured", "200 to 300 °C": "self-limited growth, with solid C favoured", "325 to 650 °C": "no growth of Ni, with solid C favoured"}, "°C": [100, 150, 200, 250, 300, 350, 400], "Ni in a cycle": [0, 0.025, 0.32, 1.1, 0.47, 0, 0.022], "Ni from the precursor alone, with no sink for its carbon": [0.0055, 0, 0, 0, 0, 0, 0], "Ni from the precursor alone, if its residues can form solids, and its carbon graphite, with no barrier": [0.0056, 0, 0, 1.1, 3.1, 33, 460], "C left in broken ligands by its first dose": [13, 16, 17, 17, 17, 17, 17], "at_175_°C_where_the_cycles_give_no_growth": {"left_on_each_nm2": {"CO*": 7.8, "O*": 1.3, "CCHCHC*": 0.5, "CHCCHC*": 0.19}, "most_limiting_step": "CO* → CO(g), in the dose and purge of HCHO. Its barrier on the bare face is 2.03 eV. Made ten times faster both ways, it raises the growth a few cycles later from 0.1 to 0.38, the most of 17 tried that pile up no residue. Over the last 20 of 200 more cycles the mean growth is 0.37 with that haste, and 0.1 without."}}, "optB88-vdW": {"outcomes": {"50 to 625 °C": "no growth of Ni, with solid C favoured", "650 °C": "self-limited growth, with solid C favoured"}, "°C": [100, 150, 200, 250, 300, 350, 400], "Ni in a cycle": [0, 0.065, 0, 0, 0, 0.0065, 0.096], "Ni from the precursor alone, with no sink for its carbon": [0, 0, 0, 0, 0, 0, 0], "Ni from the precursor alone, if its residues can form solids, and its carbon graphite, with no barrier": [0, 0, 0, 0, 1.9, 6.5, 92], "earlier_cycles_that_did_grow_where_the_last_doesn't,_if_ten_or_more": {"175 °C": 12}, "C left in broken ligands by its first dose": [14, 16, 16, 16, 16, 17, 17], "at_400_°C_where_the_cycles_give_no_growth": {"left_on_each_nm2": {"CCHCHC*": 1.4, "CCHCCHC*": 1.4, "CCHC*": 0.56, "CHCCHC*": 0.3}, "most_limiting_step": "HCHO* → CH2* + O*, in the dose and purge of HCHO. Its barrier on the bare face is 0.89 eV. Made ten times faster both ways, it raises the growth a few cycles later from 0.096 to 0.28, the most of 28 tried that pile up no residue. Over the last 20 of 200 more cycles the mean growth is 0.28 with that haste, and 0.096 without."}}, "RPBE": {"outcomes": {"50 to 125 °C": "no growth of Ni, with solid C favoured", "150 to 650 °C": "no growth of Ni"}, "°C": [100, 150, 200, 250, 300, 350, 400], "Ni in a cycle": [0, 0, 0, 0, 0, 0, 0], "Ni from the precursor alone, with no sink for its carbon": [0, 0, 0, 0, 0, 0, 0], "Ni from the precursor alone, if its residues can form solids, and its carbon graphite, with no barrier": [0, 0, 0, 0, 0, 0, 0], "C left in broken ligands by its first dose": [0, 0, 0, 0, 0, 0, 0], "at_400_°C_where_the_cycles_give_no_growth": {"left_on_each_nm2": {"O*": 0.074}, "most_limiting_step": "NiCp2* → Ni(Cp)* + (Cp)*, in the dose and purge of NiCp2. Its barrier on the bare face is 0.67 eV. Made ten times faster both ways, it raises the growth a few cycles later from 6.3e-06 to 5.7e-05, the most of 40 tried that pile up no residue. Over the last 20 of 200 more cycles the mean growth is 5.7e-05 with that haste, and 6.3e-06 without."}}, "rev-vdW-DF2, if every adsorbate crowds every other": {"50 to 575 °C": "no growth of Ni, with solid C favoured", "600 °C": "self-limited growth, with solid C favoured", "625 °C": "no growth of Ni, with solid C favoured", "650 °C": "self-limited growth, with solid C favoured"}}, "one_simulated_cycle": {"about": "Cycle 7 of rev-vdW-DF2's simulation at 400 °C, on each nm². Only the largest amounts are given.", "doses": [{"dose": "NiCp2", "gases_given_off_less_taken_up": {"CO(g)": 0.21, "H2(g)": 0.19, "NiCp2(g)": -0.05, "C2H2(g)": 0.0079}, "left_after_its_purge": {"CCHCHC*": 1.8, "CCHCCHC*": 0.86, "CCHC*": 0.83, "CHCCHC*": 0.77}}, {"dose": "HCHO", "gases_given_off_less_taken_up": {"HCHO(g)": -1000, "H2(g)": 1000, "CO(g)": 990, "C2H2(g)": 0.31, "CO2(g)": 0.12, "H2O(g)": 0.0094}, "left_after_its_purge": {"CCHCHC*": 1.7, "CCHCCHC*": 0.86, "CHCCHC*": 0.84, "CCHC*": 0.71, "O*": 0.24, "C2*": 0.052}}]}, "simulated_window_up_to_400_°C": {"rev-vdW-DF2": "none", "r²SCAN+rVV10": "none", "optB88-vdW": "none", "RPBE": "none", "agreement": "No functional has one.", "rev-vdW-DF2, if every adsorbate crowds every other": "none", "self-limited growth, without the window's other conditions": {"rev-vdW-DF2": "none", "r²SCAN+rVV10": "200 to 300 °C", "optB88-vdW": "none", "RPBE": "none"}}}